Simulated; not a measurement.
{"title": "On MgCl₂(10-14), one Mg atom takes 1 CH₃COO in exchange for the surface's halide", "sort": "ligand exchange", "process": "A model of a step in thermal atomic layer etching. Materials and reagents are varied systematically, so this pair needn't be a known or workable etch.", "surface": "MgCl₂(10-14). The reacting atom is one of the top Mg atoms, chosen for its low coordination. It starts with 5 Cl as neighbours, of which no Cl is terminal.", "notation": "Each energy is that of its equation's right side less the left, so it's negative where energy is released. What isn't in square brackets is a gas.", "series": [{"series": "On chlorides, heavier halides and chlorinated surfaces, a metal atom takes 1 CH₃COO in exchange for the surface's halide", "what_changes": "the surface", "here": "MgCl₂(10-14)"}, {"series": "On the (10-14) face of a dichloride of the CdCl₂ type, a metal atom takes 1 CH₃COO in exchange for the surface's halide", "what_changes": "the compound", "here": "MgCl₂"}, {"series": "On MgCl₂(10-14), one Mg atom takes 1 of an anionic ligand in exchange for the surface's halide", "what_changes": "the ligand", "here": "CH₃COO"}, {"series": "On MgCl₂(10-14), one Mg atom takes one CH₃COO after another", "what_changes": "their number", "here": 1}], "method": {"slab": "The slab was cut from the crystal, at r²SCAN+rVV10's lattice, as a stoichiometric and nonpolar one whose ending the learned potential PET-MAD chose. Both its sides were relaxed in r²SCAN+rVV10 before its lowest atoms were held. For this record DFT relaxed all but the 18 held atoms of the slab's 72 (Mg₂₄Cl₄₈), in a periodic cell of 13.03 by 13.03 Å at 113° (1.56 nm²) that is 27.5 Å high.", "dft": "Plane-wave PAW DFT in our DFT code, with a cutoff of 570 eV (around which the plane waves fade out), the Γ point alone, Gaussian smearing of 0.02 eV and a dipole correction. Each gas is one molecule in a box, at the same cutoff. Structures were converged on r²SCAN+rVV10's own forces, to 0.03 eV/Å unless a doubt says otherwise, by our optimiser, in which a learned potential only chooses the next point. Each energy is then a single point with a search for lower electronic states, magnetic ones included. The values in HSE06-D3(BJ), rev-vdW-DF2, RPBE and ωB97M-V are such single points on r²SCAN+rVV10's structures, and not those methods' own minima or saddles. RPBE has no dispersion term, so can put a state that dispersion binds, as it does a large adsorbed molecule, far too high.", "search": "Each changed surface was searched with the potential PET-MAD-S 1.6, learned from r²SCAN without spin, with D3(BJ) added, in 144 to 480 relaxations from random starts, short hot dynamics, ligands placed anew and hops of anions. Only forms in which every ligand is whole and bonded to the reacting atom, and no other metal atom has moved by over 1.6 Å, were counted. Those counts include a deeper search, from new starts and with more moves of anions, for the surface without its Mg atom and 2 Cl. The vacancy was also searched without the limit on moves, which gained 0.1 eV at most. Molecules' shapes and spins were searched with the learned potential OrbMol-v2. DFT relaxed the lowest one or few of each, and its own lowest is given. A lower form may exist.", "crystal": "The bulk crystal is MgCl₂ in the space group R-3m, relaxed in r²SCAN+rVV10, with a 7×7×7 mesh of k-points."}, "known_errors": ["This sort missed our check against the temperatures at which chlorosilanes and TiCl₄ begin to etch fluoride powders, which tests only an order. Over 17 cases, the energy of an atom's whole removal from one flat face in r²SCAN+rVV10 put 28 of 38 like pairs (74%) in the measured order, where the mark was 75% and chance gives 50%. Those cases rest on seven slabs, and no other ligand or sort of surface was tested.", "A search with twice the effort and another seed led DFT to a form of one of the changed surfaces over 0.1 eV lower in 11 of 46 repeated cases (by up to 1.33 eV). Those repeats were made without any deeper search. On halides, slabs with 1.5 to 2.1 times the atoms changed 12 cases' energies by 0.076 eV on average (2.1% of their mean size), and by at most 0.22. VASP, on the same structures and where it found the same total moments, changed 26 cases' energies by 0.035 eV on average (1.3% of their mean size), and by at most 0.18. A finer k-mesh changed 24 cases' energies by 0.007 eV on average (0.2% of their mean size), and by at most 0.08.", "With two or more ligands on the atom, one search alone can miss a far lower form. ", "Molecules and crystals passed our check of the changes between like cases, against measured or tabulated enthalpies, which include the vibrations that these energies lack. r²SCAN+rVV10's mean errors, with their shares of the enthalpies' mean size, were 0.17 eV (5%) for 19 sublimations of halides, 0.10 eV (9%) for 13 gaseous dimers and adducts, 0.31 eV (33%) for 9 gas reactions that each exchange two to four F for Cl (half of it from InF₃ alone) and 0.33 eV (35%) for 4 reactions that form gaseous acetylacetonates. In the first two groups its values mostly lie above the enthalpies. On r²SCAN+rVV10's structures the four shares were 4, 8, 50 and 52% in HSE06-D3(BJ); 11, 10, 39 and 46% in rev-vdW-DF2; 43, 42, 41 and 53% in RPBE; 4, 5, 35 and 24% in ωB97M-V.", "Energies are electronic ones, extrapolated to no smearing, with no zero-point, thermal or entropy terms and no spin–orbit coupling. They hold for this slab and coverage, and the slab's size wasn't varied for this case.", "These are differences between minima. No barrier was calculated, nor any decomposition of the ligands, and each gas is the one written molecule, though some would condense or form larger ones."], "values": [{"quantity": "energy to take up the last ligand from its acid", "definition": "[the starting surface] + CH₃COOH → [the surface with 1 CH₃COO on its Mg atom and 1 Cl fewer] + HCl", "eV": {"r²SCAN+rVV10": -0.26, "HSE06-D3(BJ)": -0.16, "rev-vdW-DF2": -0.19, "ωB97M-V": -0.27}}, {"quantity": "energy for the atom to leave with its ligands", "definition": "[the surface with 1 CH₃COO on its Mg atom and 1 Cl fewer] → [the surface without its Mg atom and 2 Cl] + MgCl(CH₃COO)", "eV": {"r²SCAN+rVV10": 3.36, "HSE06-D3(BJ)": 3.41, "rev-vdW-DF2": 3.0, "RPBE": 1.53, "ωB97M-V": 3.41}, "agreement": "The 4 methods with dispersion agree on the sign, and span 0.41 eV, or 12% of r²SCAN+rVV10's value. RPBE, without dispersion, has the same sign as r²SCAN+rVV10."}, {"quantity": "energy for the atom to leave as its plain halide", "definition": "[the starting surface] → [the surface without its Mg atom and 2 Cl] + MgCl₂", "eV": {"r²SCAN+rVV10": 3.39, "HSE06-D3(BJ)": 3.48, "rev-vdW-DF2": 3.07, "RPBE": 1.98, "ωB97M-V": 3.39}, "agreement": "The 4 methods with dispersion agree on the sign, and span 0.41 eV, or 12% of r²SCAN+rVV10's value. RPBE, without dispersion, has the same sign as r²SCAN+rVV10."}, {"quantity": "energy of the whole removal from this site", "definition": "[the starting surface] + CH₃COOH → [the surface without its Mg atom and 2 Cl] + MgCl(CH₃COO) + HCl", "eV": {"r²SCAN+rVV10": 3.11, "HSE06-D3(BJ)": 3.25, "rev-vdW-DF2": 2.8, "RPBE": 1.81, "ωB97M-V": 3.14}, "agreement": "The 4 methods with dispersion agree on the sign, and span 0.45 eV, or 14% of r²SCAN+rVV10's value. RPBE, without dispersion, has the same sign as r²SCAN+rVV10."}, {"quantity": "energy of the whole removal from the bulk crystal", "definition": "[one Mg atom's share of the bulk crystal] + CH₃COOH → MgCl(CH₃COO) + HCl", "eV": {"r²SCAN+rVV10": 2.43, "HSE06-D3(BJ)": 2.55, "rev-vdW-DF2": 2.15, "RPBE": 1.36, "ωB97M-V": 2.45}, "agreement": "The 4 methods with dispersion agree on the sign, and span 0.40 eV, or 16% of r²SCAN+rVV10's value. RPBE, without dispersion, has the same sign as r²SCAN+rVV10."}], "states": {"about": "All of these are r²SCAN+rVV10's, unless a key names another method. An atom's number is its place in the cell, and a bonded neighbour is any atom within about 1.3 times the sum of the covalent radii. A slab's gap and edges are those of the whole thin slab at its k-points, surface states and underside included, so they aren't the material's own. Where a molecule has no bound empty level, its LUMO is a state of its box. The dipole is the whole cell's, and is positive where its positive end is on top. Numbers differ from state to state. Positions are those of the reacting atom, its ligands and their bonded neighbours, or of the atoms around a vacancy, with the vacuum along +z.", "each": [{"state": "the starting surface", "formula": "Mg₂₄Cl₄₈", "bonded_neighbours_Å": {"Mg24": "Cl66 2.39, Cl61 2.39, Cl48 2.44, Cl58 2.56, Cl59 2.56"}, "bonds_that_tie_it_to_the_surface_Å": {"Mg24": [2.39, 2.39, 2.44, 2.56, 2.56]}, "bader_charges_e": {"Mg24": 1.74}, "gap_eV": {"r²SCAN+rVV10": 6.11, "HSE06-D3(BJ)": 6.69}, "band_edges_from_the_vacuum_eV": {"r²SCAN+rVV10": {"highest_filled": -7.84, "lowest_empty": -1.73}, "HSE06-D3(BJ)": {"highest_filled": -8.43, "lowest_empty": -1.74}}, "dipole_e_Å": 0.01, "positions_Å": "Mg24 9.83 1.74 13.87; Cl48 9.98 1.96 11.45; Cl58 9.31 4.24 13.98; Cl59 12.34 2.24 13.98; Cl61 10.53 -0.49 14.39; Cl66 7.51 1.51 14.39"}, {"state": "the surface with 1 CH₃COO on its Mg atom and 1 Cl fewer", "formula": "Mg₂₄C₂H₃O₂Cl₄₇", "other_starts_relaxed_by_dft_lie_higher_by_eV": [0.0, 0.0, 0.0], "bonded_neighbours_Å": {"Mg24": "O72 2.12, Cl60 2.38, Cl65 2.39, Cl48 2.39, Cl58 2.58"}, "bonds_that_tie_it_to_the_surface_Å": {"Mg24": [2.38, 2.39, 2.39, 2.58]}, "ligands'_bonds_to_metal_atoms_Å": ["CH₃COO: O72–Mg20 2.06, O72–Mg24 2.12, O75–Mg15 1.99"], "rise_from_its_starting_place_Å": -0.17, "bader_charges_e": {"Mg24": 1.74, "O72": -1.42, "O75": -1.32, "sum over the ligands": -0.91}, "gap_eV": {"r²SCAN+rVV10": 5.72, "HSE06-D3(BJ)": 6.7}, "band_edges_from_the_vacuum_eV": {"r²SCAN+rVV10": {"highest_filled": -7.64, "lowest_empty": -1.92}, "HSE06-D3(BJ)": {"highest_filled": -8.23, "lowest_empty": -1.53}}, "dipole_e_Å": 0.18, "positions_Å": "Mg15 13.05 -0.28 14.14; Mg20 12.39 2.43 11.63; Mg24 9.81 1.76 13.70; Cl48 9.93 1.98 11.32; Cl58 9.23 4.26 13.92; Cl60 10.64 -0.35 14.43; Cl65 7.51 1.47 14.27; O72 11.82 2.45 13.61; C73 12.44 2.42 14.76; C74 12.17 3.53 15.73; O75 13.16 1.47 15.08; H76 11.29 3.25 16.31; H77 13.01 3.63 16.41; H78 11.95 4.46 15.22"}, {"state": "CH₃COOH", "formula": "C₂H₄O₂", "bonded_neighbours_Å": {"H1": "O2 0.97"}, "bader_charges_e": {"H1": 0.59, "O5": -1.23}}, {"state": "HCl", "formula": "HCl", "bonded_neighbours_Å": {"H1": "Cl2 1.28"}, "bader_charges_e": {"H1": 0.29, "Cl2": -0.29}}, {"state": "the surface without its Mg atom and 2 Cl", "formula": "Mg₂₃Cl₄₆", "bonded_neighbours_Å": {"Cl46": "Mg20 2.39, Mg17 2.39", "Cl63": "Mg23 2.30, Mg17 2.50", "Cl57": "Mg15 2.29, Mg20 2.50", "Mg17": "Cl46 2.39, Cl63 2.50, Cl49 2.51, Cl56 2.58, Cl44 2.59, Cl32 2.61", "Mg23": "Cl63 2.30, Cl62 2.34, Cl56 2.39, Cl54 2.40", "Mg15": "Cl57 2.29, Cl59 2.34, Cl47 2.39, Cl58 2.40", "Cl56": "Mg23 2.39, Mg14 2.50, Mg17 2.58", "Mg14": "Cl44 2.46, Cl31 2.47, Cl40 2.47, Cl56 2.50, Cl41 2.53, Cl54 2.54"}, "gap_eV": {"r²SCAN+rVV10": 5.61, "HSE06-D3(BJ)": 6.21}, "dipole_e_Å": 0.23, "positions_Å": "Mg14 6.40 6.47 11.41; Mg15 13.34 -0.01 13.90; Mg17 9.42 4.27 11.63; Mg23 6.79 4.21 13.86; Cl46 9.98 1.95 11.47; Cl56 6.86 4.01 11.48; Cl57 12.39 2.07 14.11; Cl63 9.07 4.16 14.10"}, {"state": "MgCl(CH₃COO)", "formula": "MgC₂H₃O₂Cl", "bonded_neighbours_Å": {"Mg1": "O6 1.98, O3 1.99, Cl2 2.18, C4 2.30"}, "bader_charges_e": {"Mg1": 1.73, "Cl2": -0.86, "O3": -1.33, "O6": -1.33}, "homo_lumo_gap_eV": {"r²SCAN+rVV10": 5.99, "HSE06-D3(BJ)": 6.77}, "positions_Å": "Mg1 7.96 8.11 7.57; Cl2 6.20 8.31 6.29; O3 9.86 7.56 7.69; C4 9.80 7.89 8.92; C5 11.00 7.76 9.80; O6 8.70 8.33 9.39; H7 11.81 7.25 9.29; H8 11.32 8.76 10.09; H9 10.72 7.24 10.72"}, {"state": "MgCl₂", "formula": "MgCl₂", "bonded_neighbours_Å": {"Mg1": "Cl3 2.17, Cl2 2.17"}, "bader_charges_e": {"Mg1": 1.7, "Cl3": -0.85}}]}, "run_times": ["r²SCAN+rVV10 relaxation in our DFT code, with the learned potential PET-MAD choosing the steps, 7 runs (69 to 78 atoms): 32 to 187 s each on 16 vCPUs (AMD EPYC, Intel Xeon).", "r²SCAN+rVV10 single point in our DFT code, with a search for lower electronic states, 7 runs (69 to 78 atoms): 41 to 178 s each on 16 vCPUs (AMD EPYC, AMD EPYC 9755, Intel Xeon).", "search for low forms with the learned potential PET-MAD and D3(BJ), 5 runs (69 to 78 atoms): 631 to 1,214 s each on 16 vCPUs (AMD EPYC, Intel Xeon).", "search for low forms with the learned potential PET-MAD and D3(BJ) (72 atoms): 711 s on 32 vCPUs (AMD EPYC).", "rev-vdW-DF2 single point in our DFT code, with a search for lower electronic states, 4 runs (69 to 78 atoms): 30 to 130 s each on 16 vCPUs (AMD EPYC, Intel Xeon).", "RPBE single point in our DFT code, with a search for lower electronic states, 4 runs (69 to 78 atoms): 20 to 64 s each on 16 vCPUs (AMD EPYC, Intel Xeon 6975P-C).", "HSE06-D3(BJ) single point in our DFT code, with a search for lower electronic states, 3 runs (69 to 72 atoms): 12 to 16 s each on one H200.", "ωB97M-V single point in our DFT code, with a search for lower electronic states, 3 runs (69 to 72 atoms): 26 to 29 s each on one H200.", "HSE06-D3(BJ) single point in our DFT code, with a search for lower electronic states (78 atoms): 14 s on one H100.", "ωB97M-V single point in our DFT code, with a search for lower electronic states (78 atoms): 35 s on one H100.", "search for a molecule's low forms with the learned potential OrbMol-v2, 4 runs (2 to 9 atoms): 8 to 20 s each on 8 vCPUs (AMD EPYC, Intel Xeon).", "r²SCAN+rVV10 relaxation of a molecule in our DFT code, with the learned potential OrbMol-v2 choosing the steps, 4 runs (2 to 9 atoms): 13 to 33 s each on 16 vCPUs (AMD EPYC, Intel Xeon).", "r²SCAN+rVV10 single point of a molecule in our DFT code, with a search for lower electronic states, 4 runs (2 to 9 atoms): 36 to 202 s each on 8 vCPUs (AMD EPYC, Intel Xeon).", "rev-vdW-DF2 single point of a molecule in our DFT code, with a search for lower electronic states, 4 runs (2 to 9 atoms): 21 to 44 s each on 8 vCPUs (AMD EPYC, Intel Xeon).", "RPBE single point of a molecule in our DFT code, with a search for lower electronic states, 4 runs (2 to 9 atoms): 9 to 28 s each on 8 vCPUs (AMD EPYC, Intel Xeon).", "HSE06-D3(BJ) single point of a molecule in our DFT code, with a search for lower electronic states, 3 runs (2 to 8 atoms): 17 to 28 s each on 8 vCPUs (AMD EPYC).", "ωB97M-V single point of a molecule in our DFT code, with a search for lower electronic states, 3 runs (2 to 8 atoms): 52 to 117 s each on 8 vCPUs (AMD EPYC).", "HSE06-D3(BJ) single point of a molecule in our DFT code, with a search for lower electronic states (9 atoms): 11 s on one H100.", "ωB97M-V single point of a molecule in our DFT code, with a search for lower electronic states (9 atoms): 19 s on one H100.", "r²SCAN+rVV10 single point of the bulk crystal in our DFT code, with a search for lower electronic states (3 atoms): 4 s on 16 vCPUs (AMD EPYC).", "rev-vdW-DF2 single point of the bulk crystal in our DFT code, with a search for lower electronic states (3 atoms): 4 s on 16 vCPUs (AMD EPYC).", "RPBE single point of the bulk crystal in our DFT code, with a search for lower electronic states (3 atoms): 4 s on 16 vCPUs (AMD EPYC).", "HSE06-D3(BJ) single point of the bulk crystal in our DFT code, with a search for lower electronic states (3 atoms): 69 s on 16 vCPUs (AMD EPYC).", "ωB97M-V single point of the bulk crystal in our DFT code, with a search for lower electronic states (3 atoms): 16 s on one H200."]}